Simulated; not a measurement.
{"formula": "NaVSi2O6", "space_group": "C2/c", "property": "surface energy and band edges", "of": {"face": "(1 0 0)", "termination": "half a plane of NaV, with O at 1.08 Å beneath it as cut"}, "method": {"name": "r²SCAN+U (U = 1 eV on V) on a slab, with HSE06 for the band edges that are marked so", "program": "dft", "known_error": "Magnets with a gap are untested, and on ten faces of other crystals ionisation energies were on average 0.8 eV too low in r²SCAN and 0.4 eV off in HSE06, and up to 1.7 and 1.1 too low. No slab in those tests had a U."}, "notes": ["The slab was started in the crystal's magnetic order, and no other was tried at the face.", "The band edges are the crystal's own, and leave out the face's states in the gap.", "The moments are sizes, for each element's outermost atoms, however deep those lie. Each is within a sphere whose radius is about 0.4 of its atom's shortest bond, so a change in that bond at the face changes the value by that alone.", "The cut leaves half of one plane on each side, and a face that ends in a whole plane can have very different values.", "The cut breaks 17.3 Na–O (2.36 to 2.80 Å) and 13.0 V–O (1.95 to 2.09 Å) bonds per nm², for the two new faces together.", "The slab is bare and stoichiometric. A learned potential (PET-OMat) chose its cut and starting positions, from which r²SCAN+U relaxed it, with its middle held. A reconstruction may have been missed.", "The remaining notes are on the crystal's structure and ground state.", "In our tests on oxides, the gap in r²SCAN with a U missed measured ones by 0.5 eV on average, and was about as often too wide as too narrow.", "r²SCAN+U can choose the wrong magnetic order, or give one to a crystal that really has none."], "caution": "Some of these results are doubtful; see the notes after them.", "structure": {"cell": {"a": 9.657, "b": 8.72, "c": 5.303, "beta": 106.69}, "sites": [["Na", "4e", 0, 0.199, 0.25], ["V", "4e", 0, 0.5935, 0.25], ["Si", "8f", 0.2078, 0.091, 0.7581], ["O", "8f", 0.1165, 0.4189, 0.1479], ["O", "8f", 0.1372, 0.2573, 0.6904], ["O", "8f", 0.1475, 0.01, 0.9852]], "relaxed_in": "r²SCAN+U (U = 1 eV on V)", "starting_structure": "a measured one from the Crystallography Open Database", "slab": {"atoms": 100, "thickness_A": 23.1, "surface_cell": {"a": 5.3, "b": 8.72, "gamma": 90.0}}}, "values": {"surface_energy_J_per_m2": 1.18, "ionisation_energy_eV": 3.51, "electron_affinity_eV": 1.74, "ionisation_energy_hse06_eV": 4.39, "electron_affinity_hse06_eV": 1.03, "gap_at_face_eV": 1.46, "filled_surface_states_above_valence_top_eV": 0.31, "tensile_surface_stress_averaged_over_directions_N_per_m": -3.1, "outer_atoms_move_out_from_slab_middle_A": {"Na": -0.09, "V": -1.13}, "moment_within_spheres_of_topmost_atoms_μB": {"V": 1.43}, "their_moment_within_spheres_in_the_crystal_μB": {"V": 1.52}}, "ground_state": {"method": "r²SCAN+U", "program": "dft", "energy_above_hull_meV_per_atom": 0, "magnetic_order": "antiferromagnetic"}, "notes_on_the_results": {"notes": ["Relaxing forms new Si–O bonds of 1.66 Å.", "It moves V atoms by up to 1.1 Å, so the values are of a face that has rearranged, and may no longer end as it was cut.", "In HSE06 the crystal and the slab may have their open shells in different states, so its band edges are less sure.", "In the slab's middle, the orbitals that have a U started from the crystal's own filling. Near its faces they went on from a thinner slab's, which had started from that too. The free atoms were slightly shaken. Some or all of the outer V ions ended in another filling than the crystal's. The outer ions' other fillings weren't searched, and one may lie lower."]}, "run_times": {"this_property": ["The learned potential PET-OMat, first guess at the structure, which DFT may not use (20 atoms): 9 s on 4 vCPUs (Intel Xeon).", "The learned potential PET-OMat, screening and relaxations of candidate slabs, 4 runs: from 1.9 min (at most 96 atoms, 1 face) to 13 min (at most 200 atoms, 4 faces) on 16 vCPUs, summing to 24 min.", "r²SCAN+U relaxation in a fixed cell, 9 runs (spin-polarised): from 17 s (20 atoms, 72 k-points, 5 steps) to 4.4 min (100 atoms, 8 k-points, cell with vacuum, 7 steps) on 16 vCPUs, summing to 20 min.", "r²SCAN+U single point, 15 runs (spin-polarised): from 14 s (20 atoms, 4×4×4 k-mesh) to 32 min (100 atoms, 77 k-points, cell with vacuum) on 16 vCPUs, summing to 53 min.", "r²SCAN+U single point with band energies, 3 runs (spin-polarised, cell with vacuum): from 2.3 min (100 atoms, 12 k-points, bands at 29 k-points) to 5.6 min (100 atoms, 12 k-points, bands at 20 k-points) on 16 vCPUs, summing to 12 min.", "r²SCAN+U single point with band energies (20 atoms, 36 k-points, bands at 1 k-point, spin-polarised): 37 s on 4 vCPUs (Intel Xeon).", "HSE06 single point with band energies (20 atoms, 36 k-points, bands at 3 k-points, spin-polarised): 97 s on 16 vCPUs (Intel Xeon).", "HSE06 single point, 3 runs (spin-polarised, cell with vacuum): from 34 min (60 atoms, 6 k-points) to 1.8 h (60 atoms, 4 k-points) on 16 vCPUs, summing to 3.3 h.", "Together these used 82 vCPU-hours.", "These runs were for 4 cuts of its faces together."]}}